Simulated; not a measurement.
{"formula": "Ca2MgPd2Ga5", "space_group": "P4/mbm", "property": "Bader charges", "method": {"name": "r²SCAN, with Bader's analysis of the density", "program": "our DFT code", "known_error": "In our tests on over 100 crystals, our DFT code's and VASP's mean charges of an element differed by 0.01 e in the median, and by about 0.3 e at most, in perchlorates, where our DFT code's match a calculation with all the electrons."}, "notes": ["Sites are numbered by element in the order of the structure's list, and are given only where an element's atoms differ by 0.05 e or more.", "A Bader charge is not an oxidation state: in a salt it's usually smaller, and in an alloy it also counts how the atoms share the space.", "Our own script averages the atoms' charges, and gives any maximum of the density on a bond between two like atoms of a non-metal or metalloid to those atoms.", "Electrons between the atoms, as in an electride, count as an atom's unless the density has a maximum there."], "structure": {"cell": {"a": 9.565, "c": 4.131}, "sites": [["Ca", "4g", 0.1823, 0.6823, 0], ["Mg", "2a", 0, 0, 0], ["Pd", "4g", 0.3863, 0.8863, 0], ["Ga", "2c", 0, 0.5, 0.5], ["Ga", "8j", 0.0586, 0.2078, 0.5]], "relaxed_in": "r²SCAN", "starting_structure": "a calculated one from the Alexandria database"}, "values": {"mean_charges_e": {"Ca": 1.35, "Mg": 1.5, "Pd": -0.95, "Ga": -0.46}, "charges_of_unlike_sites_e": {"Ga1": 0.1, "Ga2": -0.6}, "mean_basin_volumes_Å3": {"Ca": 13.2, "Mg": 7.4, "Pd": 21.0, "Ga": 22.6}}, "ground_state": {"method": "r²SCAN", "program": "our DFT code", "energy_above_hull_meV_per_atom": 107, "magnetic_order": "none"}, "run_times": {"this_property": ["Our DFT code, r²SCAN single point with Bader charges (20 atoms, 252 k-points): 25 s on 16 vCPUs (Intel Xeon)."]}}